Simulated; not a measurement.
{"what": "The least recoil energy that knocks O off a surface, as in sputtering and in the ion step of plasma atomic layer etching", "surface": "fluorinated monoclinic HfO₂(001), with 7.6 bridging F per nm²", "kick": "It's given to the O atom, along the outward normal.", "series": "Other records change the material, its ending, the modifier, its coverage, the kicked atoms or the angle.", "method": "Born–Oppenheimer molecular dynamics in plane-wave PAW DFT, with r²SCAN in VASP, a cutoff of 400 eV and no dipole correction. It has Γ alone, Gaussian smearing of 0.08 eV, whose free energy it follows, and the PAW files F, Hf_pv and O.", "search": "The kicked atoms are given one common velocity, and the rest start still, at 0 K. Velocity Verlet moves them on VASP's forces, with no thermostat and a time step that keeps each move under about 0.1 Å. As bonds stretch, the electrons are solved again from spin-polarised starts, and a lower state is taken. A trial near the threshold then goes back to about where that state became the lower. The energy that it still gains is added to the outward motion of the kicked atoms and their ligands. A trial ends once the leading atom has turned back, or has come clear, with whatever it carries, by 2.5 Å more than the covalent radii's sum and at least 4 Å, or by 0.8 Å less once it's over the whole slab and pulled by under 0.2 eV/Å. One that does neither in 1.6 ps or 700 steps, or that nears the slab's next image, counts as not leaving. One that is clear counts as leaving if it has energy to spare. That is its kinetic energy along the normal, less the binding that remains and the numerical drift of the total energy, of which a hot molecule, or one with atoms that weren't kicked, is charged only its rise's share. The binding comes from the slab and the fragment calculated apart, each neutral and as it stands. Kicks are tried until one that takes it off and one that doesn't lie within 6%. That assumes that a stronger kick never does less, which can fail where the atom runs into others or can take them with it. Where that seemed likely, a weaker kick was tried too.", "limits": "This is one site and one direction, and counts only the first flight. What leaves is taken to be neutral, and the electrons stay in their lowest state that was found. Their total spin is free to change, which a real flight may be too quick for, and would then cost more. There are no vibrations, which would spread the threshold, and no spin–orbit coupling, which would lower it for a heavy open-shell atom. It isn't the ion energy at which sputtering begins, since an ion passes on only part of its energy, and that has to be turned outwards.", "check_against_measurements": "Three thresholds in r²SCAN were checked against electron-beam damage. A threshold's largest part is the energy to free an atom, which was checked by 24 elements' cohesive energies, without zero-point or spin–orbit terms. In r²SCAN those are a mean of 0.36 eV (6%) off, and the differences between elements 0.51 eV (25%), of which 94% have the right sign. The three thresholds meet the marks that were set beforehand, and those differences miss theirs, of 20%. Neither check has a surface of this sort, so it's unchecked.", "slab": "Hf₃₂F₁₆O₅₆, over 106 Å². The slab was cut from the bulk crystal, with 4 trilayers, of which the lowest is held. Water was split on it, at places that were sought with the learned potential PET-MAD and ranked in r²SCAN+rVV10, and each OH was then replaced by F. Its back has the same ending, which is held too. A form in which half of the F have changed places with O is lower by about 0.01 eV for each F. A search found a rearranged form of the unmodified surface that r²SCAN+rVV10 puts 0.20 eV a cell lower, which wasn't used. Its lattice is r²SCAN+rVV10's, from our DFT code. Its free atoms were relaxed in r²SCAN in VASP, to a largest force of 0.04 eV/Å.", "threshold_in_r²SCAN": {"eV": 10.4, "between_eV": [10.18, 10.74], "found": "where the spare energy vanishes, by interpolation", "the_O_leaves_just_above_it_as": "O", "ratio_to_the_frozen_removal_energy": 1.06}, "the_kicked_atoms": {"about": "In r²SCAN, before the kick. Bonds are judged by distance, up to 1.25 times the covalent radii's sum, but none is counted between a compound's cations, and only one for an H on a non-metal. Bader's charges scatter by about 0.1 e between like atoms.", "kicked_mass_Da": 16.0, "depth_of_the_O_under_the_highest_atom_Å": 0.21, "bonds_to_the_rest_Å": {"O–Hf": [1.92, 1.95]}, "Bader_charges_e": {"the_kicked_O": -1.17, "mean_of_the_atoms_that_hold_it": {"Hf": 2.65}}, "the_slab's_gap_on_these_k_points_eV": 4.82}, "frozen_removal_energy": {"about": "The energy to take the kicked atoms far away with every atom frozen, theirs and the slab's, as single points on the r²SCAN structure. The slab and the free atoms are each neutral, and each the lowest that a few starting spins led to. The other methods start from r²SCAN's electronic states, and only rVV10 has long-range dispersion. Nothing relaxes, so it's more than a desorption energy.", "eV": {"r²SCAN": 9.79, "r²SCAN+rVV10": 9.86, "PBEsol": 10.14, "RPBE": 9.17, "HSE06": 9.47}, "the_methods": "agree that it costs energy", "spread_eV": 0.97, "spread_%_of_r²SCAN's": 9.9, "moments_in_r²SCAN_μB": {"free O": 2, "the slab that is left": 0.0}}, "trials_in_r²SCAN": [{"kick_eV": 10.18, "outcome": "O comes clear, but would fall back", "after_fs": 100, "steps_calculated": 53, "highest_rise_Å": 3.76, "kinetic_energy_along_the_normal_eV": 0.17, "binding_that_remains_eV": 0.29, "spare_eV": -0.21, "gained_by_changes_of_spin_state_eV": 0.06, "drift_of_the_total_energy_%_of_the_kick": 0.9}, {"kick_eV": 10.74, "outcome": "O leaves", "after_fs": 68, "steps_calculated": 46, "highest_rise_Å": 3.65, "kinetic_energy_along_the_normal_eV": 0.83, "binding_that_remains_eV": 0.33, "spare_eV": 0.41, "gained_by_changes_of_spin_state_eV": 0.07, "drift_of_the_total_energy_%_of_the_kick": 0.8}, {"kick_eV": 14.01, "outcome": "O leaves", "after_fs": 44, "steps_calculated": 43, "highest_rise_Å": 3.83, "kinetic_energy_along_the_normal_eV": 4.21, "binding_that_remains_eV": 0.31, "spare_eV": 3.81, "gained_by_changes_of_spin_state_eV": 0.19, "drift_of_the_total_energy_%_of_the_kick": 0.7}], "the_slowest_flight_that_left": {"about": "In r²SCAN, after the kick of 10.74 eV. The rise, the kinetic energy and the pull are along the normal, for the centre of mass of the kicked atoms with any ligands that hung on them, less any that have broken away. Their moment is that within the PAW spheres, which hold only part of it.", "columns": ["fs", "rise_Å", "kinetic_energy_eV", "the_cell's_potential_energy_eV", "pull_back_eV_per_Å", "moment_μB"], "rows": [[4.87, 0.54, 8.81, 1.95, 5.96, 0.0], [10.62, 1.07, 5.41, 5.27, 6.27, 0.0], [16.82, 1.5, 3.19, 7.35, 3.26, 0.64], [26.09, 2.03, 2.2, 8.35, 1.67, 1.08], [37.24, 2.55, 1.49, 9.03, 1.08, 1.2], [50.46, 3.06, 1.06, 9.42, 0.58, 1.3], [65.53, 3.56, 0.84, 9.64, 0.21, 1.35]], "hardest_pull_eV_per_Å": 6.61, "at_a_rise_of_Å": 0.89, "as_O_comes_clear": {"angle_from_the_normal_deg": 21, "kinetic_energy_of_its_sideways_motion_eV": 0.12, "kinetic_energy_of_the_slab_eV": 0.21, "largest_move_of_an_atom_of_the_slab_Å": 0.21}}, "least_energy_of_a_particle_that_could_give_the_kick": {"about": "By the kinematics of one elastic head-on collision, from the r²SCAN threshold. They hold only for one direct hit from behind the atom, as by an electron that has crossed a thin foil, and aren't thresholds for a plasma's ions.", "an_ion_eV": {"He": 16.2, "Ne": 10.5, "Ar": 12.7, "Kr": 19.3, "Xe": 26.8}, "an_electron_keV": 70.7}, "tests_of_the_method": {"The frozen removal energy in r²SCAN on a shifted 2×2 mesh": {"eV": 9.81, "difference_eV": 0.02, "difference_%": 0.2}, "The frozen removal energy in r²SCAN with harder or semicore PAW files at 600 eV": {"eV": 9.69, "difference_eV": -0.1, "difference_%": -1.0}}, "structure": {"about": "In Å, with atoms counted from 0.", "cell": [[10.179, 0.0, 0.0], [0.0, 10.368, 0.0], [0.0, 0.0, 24.4]], "symbols": ["F", "F", "F", "F", "O", "O", "O", "O", "F", "F", "F", "F", "Hf", "Hf", "Hf", "Hf", "Hf", "Hf", "Hf", "Hf", "O", "O", "O", "O", "O", "O", "O", "O", "O", "O", "O", "O", "O", "O", "O", "O", "Hf", "Hf", "Hf", "Hf", "Hf", "Hf", "Hf", "Hf", "O", "O", "O", "O", "O", "O", "O", "O", "O", "O", "O", "O", "O", "O", "O", "O", "Hf", "Hf", "Hf", "Hf", "Hf", "Hf", "Hf", "Hf", "O", "O", "O", "O", "O", "O", "O", "O", "O", "O", "O", "O", "O", "O", "O", "O", "Hf", "Hf", "Hf", "Hf", "Hf", "Hf", "Hf", "Hf", "F", "F", "F", "F", "O", "O", "O", "O", "F", "F", "F", "F"], "positions": [[4.031, 1.17, 2.0], [4.032, 6.354, 2.0], [9.121, 1.17, 2.0], [9.121, 6.354, 2.0], [4.256, 8.927, 2.235], [9.346, 8.927, 2.235], [4.256, 3.742, 2.235], [9.346, 3.743, 2.235], [6.488, 6.151, 2.609], [6.487, 0.966, 2.609], [1.398, 0.966, 2.609], [1.398, 6.151, 2.609], [8.123, 10.096, 3.149], [8.124, 4.912, 3.149], [3.034, 10.096, 3.149], [3.034, 4.912, 3.149], [0.0, 7.572, 3.374], [0.001, 2.387, 3.374], [5.09, 7.572, 3.374], [5.09, 2.387, 3.374], [6.765, 3.53, 3.748], [1.676, 8.714, 3.748], [1.676, 3.53, 3.748], [6.765, 8.714, 3.748], [8.695, 6.424, 4.466], [3.606, 1.24, 4.466], [8.695, 1.24, 4.466], [3.606, 6.424, 4.466], [9.116, 9.081, 4.772], [4.026, 9.08, 4.772], [9.116, 3.896, 4.772], [4.026, 3.896, 4.772], [5.937, 6.788, 5.261], [5.937, 1.603, 5.261], [0.847, 6.788, 5.261], [0.847, 1.603, 5.261], [2.455, 2.775, 5.661], [2.455, 7.959, 5.66], [7.545, 2.775, 5.66], [7.545, 7.959, 5.66], [9.798, 5.414, 6.113], [9.798, 0.23, 6.113], [4.709, 5.414, 6.113], [4.709, 0.23, 6.113], [1.268, 4.217, 6.449], [6.357, 4.217, 6.449], [1.268, 9.401, 6.449], [6.357, 9.401, 6.449], [8.232, 6.509, 7.042], [8.232, 1.325, 7.043], [3.143, 6.509, 7.043], [3.143, 1.325, 7.043], [3.614, 3.846, 7.347], [3.614, 9.03, 7.347], [8.704, 3.846, 7.347], [8.704, 9.03, 7.347], [0.397, 0.952, 7.949], [5.487, 0.952, 7.949], [5.487, 6.136, 7.949], [0.397, 6.136, 7.949], [2.049, 4.94, 8.28], [2.049, 10.124, 8.28], [7.139, 4.939, 8.28], [7.139, 10.124, 8.28], [9.386, 7.585, 8.732], [9.386, 2.401, 8.732], [4.297, 7.585, 8.732], [4.297, 2.401, 8.732], [0.824, 8.743, 9.12], [0.824, 3.559, 9.12], [5.914, 8.743, 9.12], [5.913, 3.559, 9.12], [2.722, 6.458, 9.623], [7.812, 6.458, 9.623], [2.722, 1.273, 9.623], [7.812, 1.274, 9.623], [3.157, 9.112, 9.92], [8.246, 3.928, 9.92], [3.157, 3.928, 9.92], [8.246, 9.112, 9.92], [5.063, 1.662, 10.661], [10.152, 1.663, 10.661], [10.153, 6.847, 10.661], [5.063, 6.847, 10.661], [6.748, 7.967, 11.01], [6.748, 2.783, 11.01], [1.659, 7.967, 11.01], [1.658, 2.783, 11.01], [3.708, 0.272, 11.246], [3.708, 5.456, 11.246], [8.798, 0.272, 11.246], [8.797, 5.456, 11.246], [0.27, 4.223, 11.743], [5.36, 9.408, 11.744], [0.27, 9.407, 11.743], [5.36, 4.223, 11.743], [2.487, 6.626, 12.159], [7.577, 6.626, 12.158], [2.487, 1.442, 12.158], [7.577, 1.441, 12.158], [7.804, 9.194, 12.373], [7.804, 4.01, 12.373], [2.715, 9.194, 12.372], [2.714, 4.01, 12.373]], "held_atoms": [0, 1, 2, 3, 4, 5, 6, 7, 8, 9, 10, 11, 12, 13, 14, 15, 16, 17, 18, 19, 20, 21, 22, 23, 24, 25, 26, 27], "kicked_atoms": [98], "direction_of_the_kick": [0, 0, 1], "moves_of_over_0.2_Å_by_the_end_of_the_trial_at_10.74_eV": {"O 98": [0.56, -0.24, 3.65], "F 102": [-0.12, 0.14, 0.09]}}, "run_times": ["r²SCAN relaxation in VASP (104 atoms): 489 s on 32 vCPUs (AMD EPYC).", "single point in VASP (r²SCAN), 9 runs (103 to 104 atoms): 113 to 619 s each on 32 vCPUs (AMD EPYC, Intel Xeon).", "single points of a free atom or molecule in VASP, in several spin states (r²SCAN), 2 runs (1 atoms): 37 to 46 s each on 16 vCPUs (AMD EPYC).", "a leg of a r²SCAN trajectory in VASP, 7 runs (104 atoms): 810 to 4,778 s each on 32 vCPUs (AMD EPYC, Intel Xeon).", "single points in VASP (r²SCAN, r²SCAN+rVV10, PBEsol, RPBE), 2 runs (103 to 104 atoms): 178 to 193 s each on 32 vCPUs (AMD EPYC).", "single points of a free atom or molecule in VASP, in several spin states (r²SCAN, r²SCAN+rVV10, PBEsol, RPBE) (1 atoms): 45 s on 16 vCPUs (AMD EPYC).", "r²SCAN single point in VASP, with Bader's charges by critic2 (104 atoms): 116 s on 32 vCPUs (AMD EPYC).", "single points in VASP (r²SCAN, HSE06), 2 runs (103 to 104 atoms): 668 to 737 s each on 32 vCPUs (AMD EPYC).", "single points of a free atom or molecule in VASP, in several spin states (r²SCAN, HSE06) (1 atoms): 55 s on 16 vCPUs (AMD EPYC)."]}